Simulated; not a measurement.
{"formula": "Cs2Ni3S4", "space_group": "P6_3/mmc", "property": "point defect", "of": {"defect": "interstitial Cs"}, "method": {"name": "r²SCAN+rVV10 supercell at one k-point, searched from several starting structures in PBEsol, corrected for its size, and set against HSE06's band edges", "program": "VASP 6.6.1, with our DFT code for the band edges and the permittivity, and pydefect 0.10.1 for the correction"}, "notes": ["Charges from +1 to −1 were calculated, in a supercell of 54 atoms whose images lie 10.1 Å apart. There, at one mean-value k-point, away from Γ, VASP relaxed four defect structures with PBEsol, and then, with r²SCAN+rVV10, the best at each charge that the defect held. A relaxation stops, often at its first step in the second functional, once it is predicted to gain under 4 meV more in the first or 8 meV in the second, and that gain is counted. One that runs out of steps may have up to 50 meV left. The size correction (after Kumagai and Oba) uses a static permittivity of 6.4 to 8.9 by axis.", "Only its likeliest places were calculated, so a lower one may have been missed.", "The remaining notes are on the crystal's structure and ground state.", "The gap in r²SCAN+rVV10 is typically 20 to 30% too narrow, by our tests."], "caution": "Some of these results are doubtful; see the notes after them.", "structure": {"cell": {"a": 5.81, "c": 14.951}, "sites": [["Cs", "4f", "1/3", "2/3", 0.0877], ["Ni", "6h", 0.8337, 0.6674, 0.25], ["S", "4e", 0, 0, 0.1548], ["S", "4f", "1/3", "2/3", 0.6548]], "relaxed_in": "r²SCAN+rVV10", "starting_structure": "a calculated one from the Materials Project"}, "values": {"stable_charges": null, "transition_levels": null, "formation_energy_with_fermi_level_at_valence_band_top_eV": null, "formation_energy_with_fermi_level_in_mid_gap_eV": null}, "ground_state": {"method": "r²SCAN+rVV10", "program": "our DFT code", "energy_above_hull_meV_per_atom": 0, "magnetic_order": "none"}, "notes_on_the_results": {"notes": ["The band edges are HSE06's, by our DFT code, 2.4 eV apart. Aligned by the mean electrostatic potential, HSE06's valence-band top lies 0.76 eV below r²SCAN+rVV10's, and its conduction-band bottom 0.53 eV above r²SCAN+rVV10's, whose gap is 1.09 eV with the supercell's settings. Unless it is said below, a deep level stays put while those edges move, so its depth changes by that edge's shift.", "The defect's levels aren't settled, since at a charge of +1 and −1 the whole cell rearranged. Started from the same rearrangement, the perfect supercell gains nothing that matters in PBEsol, so the rearrangement is the defect's own, and reaches too far for this cell.", "These further numbers aren't settled. A state at a charge of +1 isn't counted, since the whole cell rearranged. r²SCAN+rVV10 has only that state, and so no level. The formation energy in mid-gap is then 1.69 eV, under the conditions of growth that favour the defect most.", "Another form of this crystal is 3 meV per atom lower, so this one may be unstable to a distortion that this supercell can't hold."], "on_the_method": {"known_error": "This sort of defect wasn't checked systematically, but donors' levels deeper than 0.1 eV were 0.4 eV from measured ones on average, and anion vacancies' 0.6 eV; formation energies were 0.5 eV off for Schottky and Frenkel pairs, nearly all in halides, and a like calculation of neutral oxygen vacancies was 0.8 eV off."}}, "run_times": {"this_property": ["Our DFT code, r²SCAN single point, 2 runs (18 atoms): 14 s (32 k-points) and 19 s (147 k-points) on 4 vCPUs (AMD EPYC).", "Our DFT code, r²SCAN single point with band energies, 3 runs (18 atoms, 32 k-points): from 10 s (bands at 33 k-points) to 11 s (bands at 42 k-points) on 16 vCPUs (AMD EPYC), summing to 31 s.", "Our DFT code, HSE06 single point with band energies (18 atoms, 50 k-points, bands at 3 k-points): 3.4 min on 16 vCPUs (AMD EPYC).", "Our DFT code, r²SCAN single point with band energies (18 atoms, 50 k-points, bands at 4 k-points): 12 s on 4 vCPUs (AMD EPYC).", "Our DFT code, r²SCAN DFPT Γ-point phonons, permittivity and Born charges with their ground state (18 atoms, 81 k-points, further k-points of its own for the field's response): 85 s on 16 vCPUs (AMD EPYC).", "pydefect, finite-size charge corrections, 5 runs: 2 to 3 s each on 4 vCPUs (AMD EPYC), summing to 12 s.", "Its runs, timed or not, include those on the perfect crystal, and any on an element, but not those behind its hull of competing phases."]}}